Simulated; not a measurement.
{"formula": "AuScTe2", "space_group": "P-42_1m", "property": "Pockels effect", "method": {"name": "r²SCAN perturbation theory for χ⁽²⁾, the Raman tensors and the Born charges, and r²SCAN+rVV10 finite displacements for the vibrations at Γ, in a clamped cell at 0 K and at low optical frequency", "program": "The DFT code, with our own scripts for combining those by Veithen, Gonze and Ghosez's formula", "known_error": "The error of these figures isn't known, since our tests against measurement counted no such run."}, "notes": ["If spin–orbit coupling, which this response leaves out, makes the real gap narrower than r²SCAN's is without it, the electrons' response is probably larger, and if it closes or inverts the gap these values don't hold.", "The remaining notes are on the crystal's structure and ground state.", "The ground state's two gaps alone don't show whether spin–orbit coupling has inverted the bands.", "Without spin–orbit coupling, a narrow gap in r²SCAN+rVV10 of a compound of Sb, Te, Hg or Tl can be too wide as well as too narrow.", "With spin–orbit coupling a gap in r²SCAN+rVV10 is usually too narrow, unless the bands are inverted, so it needn't be nearer the real one than the gap without."], "caution": "Some of these results are doubtful; see the notes after them.", "values": {"largest_r_pm_per_V": null, "largest_n3r_pm_per_V": null, "largest_n3r_over_the_permittivity_along_the_field_pm_per_V": null}, "structure": {"cell": {"a": 6.575, "c": 4.742}, "sites": [["Au", "2a", 0, 0, 0], ["Sc", "2c", 0, 0.5, 0.1677], ["Te", "4e", 0.1998, 0.6998, 0.6944]], "relaxed_in": "r²SCAN+rVV10", "starting_structure": "a calculated one from the Alexandria database"}, "ground_state": {"method": "r²SCAN+rVV10", "program": "dft", "energy_above_hull_meV_per_atom": 61, "magnetic_order": "none"}, "notes_on_the_results": {"notes": ["This run failed a check, so its figures are only in these notes, as calculated, and aren't given as values. In r²SCAN+rVV10 the least direct gap is only 0.32 eV, under our limit of 0.7 eV, below which a response of third order depends strongly on the gap, and may not be converged.", "The electrons' response keeps r²SCAN's own gap, which is about 0.3 eV on its k-mesh, though a mesh can miss the band edges. The cell is clamped, as above its acoustic resonances, so the part that a piezoelectric strain adds is left out.", "r in pm/V, with its electrons' and its ions' parts in brackets, and x, y and z along a, b and c: r₄₁ = +4.42 (+2.43, +1.99), r₆₃ = +2.14 (+1.92, +0.22), and symmetry gives the rest.", "The largest coefficient for any polarisation of the light and direction of the field is 4.55 pm/V, for light polarised at θ = 47° from z and φ = 45° from x, and a field at θ = 76° from z and φ = 45° from x. The clamped permittivity along that field is 26.2.", "Of that coefficient, taken as positive, the electrons give +2.60 pm/V and the ions +1.96. The ions' largest parts come from the vibrations at 31 cm⁻¹ (+2.82 pm/V, with its kinetic energy 43% on Au, 40% on Te and 17% on Sc), 162 cm⁻¹ (−1.71 pm/V, with 71% on Sc and 28% on Te) and 132 cm⁻¹ (+0.70 pm/V, with 77% on Te and 20% on Au). An assumed error of 0.06 eV/Å² in the force constants could change the largest r by about 0.48 pm/V.", "The electrons' refractive index n at low frequency is 4.195 for light polarised across c and 3.734 along it. A field E changes the refractive index n by −n³rE/2.", "The product n³r reaches 287 pm/V, for about the same light and field as r.", "The ratio of n³r to the clamped permittivity along the field reaches 11.3 pm/V, for light polarised at θ = 55° from z and φ = 45° from x, and a field at θ = 56° from z and φ = 45° from x. There n is 4.025, the clamped permittivity is 24.5, and r is 4.25 pm/V, of which the electrons give +2.61 pm/V and the ions +1.64. The ions' largest parts come from the vibrations at 31 cm⁻¹ (+2.28 pm/V, with its kinetic energy 43% on Au, 40% on Te and 17% on Sc) and 162 cm⁻¹ (−1.38 pm/V, with 71% on Sc and 28% on Te)."]}, "run_times": {"this_property": ["r²SCAN DFPT Raman tensors and χ⁽²⁾ with their ground state (8 atoms, 80 k-points, 441-point k-mesh for the density and further k-points of its own for the field's response): 10 min on 16 vCPUs (Intel Xeon).", "r²SCAN+rVV10 finite-difference Γ-point phonons with their ground state (8 atoms, 180 k-points): 85 s on 16 vCPUs (Intel Xeon).", "r²SCAN DFPT permittivity and Born charges with their ground state (8 atoms, 180 k-points, further k-points of its own for the field's response): 48 s on 16 vCPUs (AMD EPYC).", "Together these used 3.3 vCPU-hours."]}}